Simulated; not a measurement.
{"formula": "Ag2CdSiSe2S2", "space_group": "C2", "property": "point defect", "of": {"defect": "F on S's site"}, "method": {"name": "HSE06 supercell at one k-point, with the atoms held where r²SCAN left them after a search in PBEsol, and corrected for its size", "program": "VASP 6.6.1, with our DFT code for the band gap and the permittivities, and pydefect 0.10.1 for the correction"}, "notes": ["Charges from +1 to −1 were calculated, in a supercell of 48 atoms whose images lie 10.8 Å apart. There, at one mean-value k-point, away from Γ, VASP relaxed twelve defect structures with PBEsol, and then, with r²SCAN, the best at each charge that the defect held. A relaxation stops, often at its first step in the second functional, once it is predicted to gain under 4 meV more in the first or 8 meV in the second, and that gain is counted. One that runs out of steps may have up to 50 meV left. The size correction (after Kumagai and Oba) uses a static permittivity of 8.7 to 10.2 by axis.", "Only the nearest neighbours are listed, so longer bonds may be left out.", "The remaining notes are on the crystal's structure and ground state.", "r²SCAN puts Cu's and Ag's filled d levels too high, so such a compound's gap is typically 0.6 to 1.1 eV too narrow, and can close."], "values": {"host_band_gap_eV": 1.72, "stable_charges": [1, -1], "transition_levels": [{"charges": "+1/-1", "above_valence_band_eV": 1.42, "below_conduction_band_eV": 0.3}]}, "structure": {"cell": {"a": 13.061, "b": 5.675, "c": 5.685, "beta": 115.06}, "sites": [["Ag", "4c", 0.2498, 0, 0.2875], ["Cd", "2a", 0, 0.5184, 0], ["Si", "2b", 0, 0.0255, 0.5], ["Se", "4c", 0.1207, 0.7959, 0.8344], ["S", "4c", 0.1065, 0.2337, 0.3819]], "relaxed_in": "r²SCAN", "starting_structure": "a calculated one from the Open Quantum Materials Database"}, "ground_state": {"method": "r²SCAN", "program": "our DFT code", "energy_above_hull_meV_per_atom": 33, "magnetic_order": "none"}, "notes_on_the_results": {"notes": ["VASP then ran HSE06 on three of the defect's structures and on the perfect cell, with the atoms held. Those are the states that were stable in r²SCAN or might become so, and the hybrid hasn't tested any other charge. The valence-band top is the perfect cell's highest level, moved by r²SCAN's step from its k-point to the true top, and the gap of 1.7 eV is HSE06's by our DFT code.", "As the Fermi level rises through the gap, the defect's charge goes from +1 to −1. (+1/−1) lies 1.42 eV above the valence-band top and 0.30 eV below the conduction-band bottom. It takes more than one electron at once (negative U), and there the charge 0 lies 0.24 eV higher.", "Counting from the valence-band top, the study from r²SCAN's energies, in the same gap, has (+1/−1) at 1.26 eV.", "At a charge of +1, it has 1 Si at 1.61 Å, where S had 1 Si at 2.14 Å, 2 Ag at 2.52 Å and 1 Cd at 2.59 Å (of which 2 Ag are now 3.69 to 3.77 Å away and 1 Cd is now 3.39 Å away), and lies 0.7 Å off the site, and 2 Ag atoms have moved 0.7 to 0.8 Å away from the defect's site. At a charge of −1, it has 1 Si at 1.61 Å, where S had 1 Si at 2.14 Å, 2 Ag at 2.52 Å and 1 Cd at 2.59 Å (of which 2 Ag are now 2.94 to 3.02 Å away and 1 Cd is now 2.83 Å away), and lies 1.0 Å off the site, and 2 Ag atoms have moved 1.1 to 1.4 Å off their sites."], "on_the_method": {"known_error": "Twenty donors' levels were 0.13 eV from measured ones on average, but the eight deeper than 0.1 eV were 0.3 off and the worst 1.2."}}, "run_times": {"this_property": ["Our DFT code, r²SCAN single point (8 atoms, 48 k-points): 9 s on 4 vCPUs (Intel Xeon 6975P-C).", "Our DFT code, HSE06 single point with band energies (8 atoms, 75 k-points, bands at 2 k-points): 75 s on 16 vCPUs (AMD EPYC).", "Our DFT code, r²SCAN single point with band energies (8 atoms, 5×5×5 k-mesh, bands at 4 k-points): 21 s on 4 vCPUs (AMD EPYC).", "Our DFT code, r²SCAN DFPT Γ-point phonons, permittivity and Born charges with their ground state (8 atoms, 128 k-points, further k-points of its own for the field's response): 4.7 min on 16 vCPUs (Intel Xeon).", "pydefect, finite-size charge corrections, 13 runs: 2 to 4 s each on 4 vCPUs (AMD EPYC), summing to 39 s.", "Its runs, timed or not, include those on the perfect crystal, and the semilocal search for the defect's structures."]}}